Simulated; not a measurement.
{"title": "NH₃(g) → NH₂* + H*, at two bonded surface atoms (bare Ga and bare N) on GaN(11-20)", "sort": "dissociative adsorption", "process": "epitaxy on GaN from the vapour, or its doping, pretreatment or contamination", "equation": "NH₃(g) → NH₂* + H*", "surface": "GaN(11-20): the unreconstructed a-plane. It is clean. The site is two bonded surface atoms (Ga and N), which are bare. In the equation, * marks a group on the surface.", "molecules": ["ammonia"], "series": [{"series": "dissociative adsorption, as the face changes (reaction: NH₃(g) → NH₂* + H*; crystal: GaN; cover of the other sites: none)", "what_changes": "the face", "here": "(11-20), at two bonded surface atoms (bare Ga and bare N)"}, {"series": "dissociative adsorption, as the reaction changes (crystal: GaN; face: (11-20); cover of the other sites: none; at two bonded surface atoms (bare Ga and bare N))", "what_changes": "the reaction", "here": "NH₃(g) → NH₂* + H*"}, {"series": "dissociative adsorption, as the crystal changes (reaction: NH₃(g) → NH₂* + H*; face: (11-20); cover of the other sites: none; site: two bonded surface atoms)", "what_changes": "the crystal", "here": "GaN, at two bonded surface atoms (bare Ga and bare N)"}], "method": {"slab": "The slab has 5 atomic layers, and was built at the bulk's r²SCAN+rVV10 lattice constants. Its lowest layer is held, as is the underside's ending of H. The top's reconstruction and cover were chosen, and weren't tested against others. For this record DFT relaxed all but the 32 held atoms of the slab's 96 (Ga₄₀N₄₀H₁₆), in a periodic cell of 11.01 by 10.35 Å at 90° (1.14 nm²) that is 22.5 Å high.", "dft": "Plane-wave PAW DFT in our DFT code, with a cutoff of 510 eV (around which the plane waves fade out), a 2×2 mesh of k-points shifted from Γ by 0.5 and 0.5 of a step, Gaussian smearing of 0.02 eV and a dipole correction. Each gas is one molecule in a box, at the same cutoff. Structures were converged on r²SCAN+rVV10's own forces, to 0.03 eV/Å unless a doubt says otherwise, by our optimiser, in which a learned potential only chooses the next point. Each energy is then a single point with a search for lower electronic states, magnetic ones included. The values in HSE06-D3(BJ), rev-vdW-DF2, RPBE and ωB97M-V are such single points on r²SCAN+rVV10's structures, and not those methods' own minima or saddles. RPBE has no dispersion term, so can put a state that dispersion binds, as it does a large adsorbed molecule, far too high.", "search": "Paths were searched with the potential PET-MAD (PET-MAD-S 1.6, learned from r²SCAN without spin), with D3(BJ) added. From 2 choices of reacting atoms it relaxed 96 poses with the bonds half made, tried to climb from 7 of them to saddles, and drove the bonds from 10 other starts, and found 6 paths, repeats included. The choices were of these sorts: NH₂ goes to the Ga atom and H to the N atom; NH₂ goes to the N atom and H to the Ga atom. One of the lowest paths was then tried in DFT. Each saddle has a negative curvature in DFT, and was followed down on both sides. A lower path, or another reaction altogether, may exist. Any barrier between the gas and the path's start wasn't searched for in DFT.", "zero_point_terms": "They are harmonic, from the vibrations of 10 atoms at and around the reacting bonds, with all the others held. Each is for r²SCAN+rVV10's own states, and needn't suit a method whose value is between others.", "warnings": "The optimiser's points go through the program's interface for dynamics, which can warn of a trajectory's energy whenever the search jumps to an unrelated structure. A real change of electronic state at a given structure shows against its single point, and is then listed as a doubt."}, "known_errors": ["This sort of step missed our check against measurements. Against 3 measured activation energies of hydrides' and HCl's sticking on Si(001) and Ge(001), with zero-point terms added and the lowest of our mechanisms for each, r²SCAN+rVV10 was off by 0.33 eV on average (98% of their mean size), and too low in each. On the same structures the error was 0.26 eV (77%) in HSE06-D3(BJ), 0.21 eV (62%) in rev-vdW-DF2, 0.19 eV (57%) in RPBE. An apparent activation energy of sticking is only a rough measure of the saddle's energy from the gas.", "In 94 random steps of this kind, a second search with two to four times the tries found a path more than 0.1 eV lower, or one with no barrier, in 6, where barriers averaged 1.0 eV. Six slower ones hadn't ended, and neither search can find a mechanism that wasn't among its routes.", "On our structures, mostly of non-metals, VASP's single points repeated 133 of r²SCAN+rVV10's barriers to 0.008 eV on average (1% of their mean size), and 159 reaction energies to 0.012 eV (1%). A finer k-mesh moved such values by under 0.01 eV on average (under 1%), and by 0.17 eV at most.", "Energies are electronic ones, extrapolated to no smearing, with no zero-point, thermal or entropy terms and no spin–orbit coupling. They hold for this slab and coverage, and the slab's size wasn't varied for this case."], "reacting_bonds": {"site_and_mechanism": "NH₂ goes to the Ga atom and H to the N atom", "bonds_to_form": ["N97–Ga10", "H98–N7"], "bonds_to_break": ["N97–H98"]}, "outcome": "One saddle was found on the path.", "values": [{"quantity": "barrier", "definition": "The energy of the saddle less that of the path's start.", "eV": {"r²SCAN+rVV10": 1.38, "HSE06-D3(BJ)": 1.39, "rev-vdW-DF2": 1.36, "RPBE": 1.31, "ωB97M-V": 1.47}, "agreement": "The slab's 4 methods with dispersion span 0.11 eV, or 8% of r²SCAN+rVV10's value.", "zero_point_term_to_add_eV": {"r²SCAN+rVV10": -0.16}}, {"quantity": "saddle's energy from the gas", "definition": "The energy of the saddle less that of the reactants apart. It's negative where the saddle lies below the gas's level.", "eV": {"r²SCAN+rVV10": -0.39, "HSE06-D3(BJ)": -0.36, "rev-vdW-DF2": -0.26, "RPBE": 0.22, "ωB97M-V": -0.26}, "agreement": "The slab's 4 methods with dispersion agree on the sign, and span 0.13 eV, or 33% of r²SCAN+rVV10's value. RPBE, without dispersion, has the opposite sign to r²SCAN+rVV10.", "zero_point_term_to_add_eV": {"r²SCAN+rVV10": -0.03}}, {"quantity": "reverse barrier", "definition": "The energy of the saddle less that of the path's end.", "eV": {"r²SCAN+rVV10": 1.0, "HSE06-D3(BJ)": 1.03, "rev-vdW-DF2": 0.95, "RPBE": 0.99, "ωB97M-V": 1.15}, "agreement": "The slab's 4 methods with dispersion span 0.20 eV, or 20% of r²SCAN+rVV10's value.", "zero_point_term_to_add_eV": {"r²SCAN+rVV10": -0.1}}, {"quantity": "adsorption energy", "definition": "The energy of the path's start less that of the reactants apart. It's negative where the gas binds, before it reacts. Only places near the reacting sites were searched.", "eV": {"r²SCAN+rVV10": -1.77, "HSE06-D3(BJ)": -1.75, "rev-vdW-DF2": -1.61, "RPBE": -1.08, "ωB97M-V": -1.73}, "agreement": "The slab's 4 methods with dispersion agree on the sign, and span 0.16 eV, or 9% of r²SCAN+rVV10's value. RPBE, without dispersion, has the same sign as r²SCAN+rVV10.", "zero_point_term_to_add_eV": {"r²SCAN+rVV10": 0.14}}, {"quantity": "reaction energy", "definition": "The energy of the path's end less that of the reactants apart. It's negative where the step releases energy. The product is the minimum in which this path ends, and may not be the lowest.", "eV": {"r²SCAN+rVV10": -1.39, "HSE06-D3(BJ)": -1.39, "rev-vdW-DF2": -1.21, "RPBE": -0.76, "ωB97M-V": -1.41}, "agreement": "The slab's 4 methods with dispersion agree on the sign, and span 0.20 eV, or 14% of r²SCAN+rVV10's value. RPBE, without dispersion, has the same sign as r²SCAN+rVV10.", "zero_point_term_to_add_eV": {"r²SCAN+rVV10": 0.07}}], "rate_constants": {"about": "log₁₀ of rates in s⁻¹ over one saddle at one site, by harmonic transition-state theory. Each takes its method's energies, and r²SCAN+rVV10's quantum vibrations of the atoms that the zero-point terms cover, with those under 50 cm⁻¹ raised to that. The spread is that of the methods with dispersion. It isn't the whole error, since tunnelling, other paths, anharmonic motion and the other atoms' entropy are left out. None is given where a barrier is too low for the theory, or from a molecule that the method binds by under 3kT. They haven't been checked against measurements, and aren't rates of growth or etching.", "tables": [{"of": "From the gas over the saddle. It's for a free site and an ideal gas at 1 Torr, and holds while adsorbed molecules mostly desorb again. None is given where they would mostly fill the site.", "rates": [{"celsius": 700, "log10_per_second": {"r²SCAN+rVV10": 4.4, "HSE06-D3(BJ)": 4.3, "rev-vdW-DF2": 3.7, "RPBE": 1.3, "ωB97M-V": 3.7}, "spread_in_decades": 0.7}, {"celsius": 900, "log10_per_second": {"r²SCAN+rVV10": 4.2, "HSE06-D3(BJ)": 4.0, "rev-vdW-DF2": 3.6, "RPBE": 1.5, "ωB97M-V": 3.6}, "spread_in_decades": 0.6}, {"celsius": 1100, "log10_per_second": {"r²SCAN+rVV10": 4.0, "HSE06-D3(BJ)": 3.9, "rev-vdW-DF2": 3.5, "RPBE": 1.7, "ωB97M-V": 3.5}, "spread_in_decades": 0.5}]}, {"of": "From the path's start over the saddle. The molecule can desorb instead, so this doesn't rank gases by how readily they react.", "rates": [{"celsius": 700, "log10_per_second": {"r²SCAN+rVV10": 6.8, "HSE06-D3(BJ)": 6.7, "rev-vdW-DF2": 6.9, "RPBE": 7.2, "ωB97M-V": 6.3}, "spread_in_decades": 0.6}, {"celsius": 900, "log10_per_second": {"r²SCAN+rVV10": 8.0, "HSE06-D3(BJ)": 7.9, "rev-vdW-DF2": 8.0, "RPBE": 8.3, "ωB97M-V": 7.5}, "spread_in_decades": 0.5}, {"celsius": 1100, "log10_per_second": {"r²SCAN+rVV10": 8.8, "HSE06-D3(BJ)": 8.7, "rev-vdW-DF2": 8.8, "RPBE": 9.0, "ωB97M-V": 8.4}, "spread_in_decades": 0.4}]}, {"of": "Backwards from the path's end over the saddle.", "rates": [{"celsius": 700, "log10_per_second": {"r²SCAN+rVV10": 8.0, "HSE06-D3(BJ)": 7.8, "rev-vdW-DF2": 8.2, "RPBE": 8.0, "ωB97M-V": 7.2}, "spread_in_decades": 1.0}, {"celsius": 900, "log10_per_second": {"r²SCAN+rVV10": 8.8, "HSE06-D3(BJ)": 8.6, "rev-vdW-DF2": 9.0, "RPBE": 8.8, "ωB97M-V": 8.1}, "spread_in_decades": 0.9}, {"celsius": 1100, "log10_per_second": {"r²SCAN+rVV10": 9.4, "HSE06-D3(BJ)": 9.2, "rev-vdW-DF2": 9.5, "RPBE": 9.4, "ωB97M-V": 8.8}, "spread_in_decades": 0.7}]}]}, "states": {"about": "All of these are r²SCAN+rVV10's, unless a key names another method. An atom's number is its place in the cell, and a bonded neighbour is any atom within about 1.3 times the sum of the covalent radii, which at a saddle can be a mere contact. Energies count from the surface before the step, with any arriving gas far away. An imaginary wavenumber is from DFT's curvature along a direction that the optimiser's model gave, so its size is a lower limit. Stiff vibrations are the harmonic ones above 1300 cm⁻¹, of the atoms around the reacting bonds alone. A slab's gap and edges are those of the whole thin slab at its k-points, surface states and underside included, so they aren't the material's own. Those points omit Γ, so they can overstate even the slab's gap, and serve only to compare states. Where a molecule has no bound empty level, its LUMO is a state of its box. The dipole is the whole cell's, and is positive where its positive end is on top.", "in_order": [{"state": "the surface before the step", "is": "a minimum", "bonded_neighbours_Å": {"N7": "Ga5 1.83, Ga10 1.85, Ga25 1.92", "Ga10": "N12 1.83, N7 1.85, N24 1.92"}, "bader_charges_e": {"N7": -1.58, "Ga10": 1.56}, "gap_eV": {"r²SCAN+rVV10": 3.13, "HSE06-D3(BJ)": 3.98}, "band_edges_from_the_vacuum_eV": {"r²SCAN+rVV10": {"highest_filled": -6.19, "lowest_empty": -3.05}, "HSE06-D3(BJ)": {"highest_filled": -6.61, "lowest_empty": -2.63}}, "dipole_e_Å": 0.05}, {"state": "the arriving gas", "is": "a molecule of NH₃", "lengths_Å": {"N97–H98": 1.01}, "stiff_vibrations_per_cm": [1670, 1671, 3473, 3592, 3595], "bonded_neighbours_Å": {"N97": "H98 1.01, H99 1.01, H100 1.01", "H98": "N97 1.01"}, "bader_charges_e": {"N97": -1.05, "H98": 0.35}, "homo_lumo_gap_eV": {"r²SCAN+rVV10": 6.23, "HSE06-D3(BJ)": 6.76}}, {"state": "the path's start", "is": "a minimum", "energy_eV": -1.77, "lengths_Å": {"N97–Ga10": 2.03, "H98–N7": 3.55, "N97–H98": 1.01}, "stiff_vibrations_per_cm": [1612, 1680, 3177, 3264, 3558], "bonded_neighbours_Å": {"N7": "Ga5 1.82, Ga10 1.89, Ga25 1.89", "Ga10": "N12 1.87, N7 1.89, N24 1.98, N97 2.03", "N97": "H98 1.01, H100 1.03, H99 1.03, Ga10 2.03", "H98": "N97 1.01"}, "bader_charges_e": {"N7": -1.61, "Ga10": 1.68, "N97": -1.21, "H98": 0.4, "sum over the atoms from the gas": 0.1}, "gap_eV": {"r²SCAN+rVV10": 2.98, "HSE06-D3(BJ)": 3.83}, "dipole_e_Å": 0.47}, {"state": "the saddle", "is": "a saddle", "energy_eV": -0.39, "lengths_Å": {"N97–Ga10": 1.95, "H98–N7": 1.3, "N97–H98": 1.36}, "angles_deg": {"H98–N97–Ga10": 71, "N97–H98–N7": 138}, "imaginary_wavenumber_per_cm": 1445, "stiff_vibrations_per_cm": [1458, 1528, 1633, 3493, 3599], "bonded_neighbours_Å": {"N7": "H98 1.30, Ga5 1.85, Ga25 1.91, Ga10 2.03", "Ga10": "N12 1.86, N24 1.93, N97 1.95, N7 2.03, H98 1.98", "N97": "H99 1.01, H100 1.01, Ga10 1.95", "H98": "N7 1.30, Ga10 1.98"}, "bader_charges_e": {"N7": -1.61, "Ga10": 1.67, "N97": -1.26, "H98": 0.49, "sum over the atoms from the gas": 0.0}, "gap_eV": {"r²SCAN+rVV10": 3.0, "HSE06-D3(BJ)": 3.87}, "dipole_e_Å": 0.29}, {"state": "the path's end", "is": "a minimum", "energy_eV": -1.39, "lengths_Å": {"N97–Ga10": 1.85, "H98–N7": 1.02, "N97–H98": 3.0}, "stiff_vibrations_per_cm": [1553, 3461, 3494, 3586], "bonded_neighbours_Å": {"N7": "H98 1.02, Ga5 1.89, Ga25 1.94, Ga10 2.05", "Ga10": "N97 1.85, N12 1.88, N24 2.01, N7 2.05", "N97": "H99 1.01, H100 1.01, Ga10 1.85", "H98": "N7 1.02"}, "bader_charges_e": {"N7": -1.47, "Ga10": 1.69, "N97": -1.29, "H98": 0.38, "sum over the atoms from the gas": -0.19}, "gap_eV": {"r²SCAN+rVV10": 2.5, "HSE06-D3(BJ)": 3.45}, "dipole_e_Å": 0.0}]}, "structures": {"about": "Positions in Å of the reacting groups and the atoms that hold them, with the vacuum along +z. The slab is periodic in its plane, so two bonded atoms may be printed a cell apart. The minima and saddles are r²SCAN+rVV10's.", "the path's start": "Ga5 4.76 2.75 13.44; N7 4.59 4.55 13.65; Ga10 6.34 5.27 13.63; N12 6.44 7.14 13.67; N24 7.33 4.56 12.07; Ga25 3.67 5.20 12.12; N97 7.42 4.42 15.11; H98 7.20 4.74 16.05; H99 8.42 4.56 14.91; H100 7.21 3.41 15.02", "the saddle": "Ga5 4.76 2.70 13.40; N7 4.56 4.52 13.66; Ga10 6.44 5.29 13.63; N12 6.44 7.15 13.63; N24 7.34 4.55 12.09; Ga25 3.65 5.21 12.13; N97 6.27 4.65 15.46; H98 5.05 4.61 14.87; H99 6.51 5.30 16.20; H100 6.64 3.73 15.67", "the path's end": "Ga5 4.78 2.67 13.43; N7 4.59 4.54 13.61; Ga10 6.50 5.26 13.80; N12 6.43 7.13 13.64; N24 7.30 4.56 12.10; Ga25 3.65 5.22 12.05; N97 6.98 4.54 15.43; H98 4.15 4.80 14.49; H99 7.76 5.02 15.87; H100 7.22 3.56 15.37"}, "run_times": ["relaxations with the learned potential PET-MAD and D3(BJ) (96 atoms): 20 s on 8 vCPUs (Intel Xeon).", "search for the step's paths with the learned potential PET-MAD and D3(BJ) (100 atoms): 1,751 s on 16 vCPUs (Intel Xeon).", "r²SCAN+rVV10 relaxation in our DFT code, with the learned potential PET-MAD choosing the steps, 2 runs (96 to 100 atoms): 46 to 62 s each on 16 vCPUs (AMD EPYC, Intel Xeon).", "r²SCAN+rVV10 single point in our DFT code, with a search for lower electronic states, 5 runs (96 to 100 atoms): 64 to 258 s each on 16 vCPUs (AMD EPYC, Intel Xeon).", "r²SCAN+rVV10 relaxation of a molecule in our DFT code, with the learned potential PET-MAD choosing the steps (4 atoms): 12 s on 8 vCPUs (AMD EPYC).", "r²SCAN+rVV10 single point of a molecule in our DFT code, with a search for lower electronic states (4 atoms): 13 s on 8 vCPUs (AMD EPYC).", "r²SCAN+rVV10 search for saddles and their ends in our DFT code, with the learned potential PET-MAD choosing the steps (100 atoms): 1,309 s on 16 vCPUs (Intel Xeon).", "rev-vdW-DF2 single point of a molecule in our DFT code, with a search for lower electronic states (4 atoms): 10 s on 8 vCPUs (AMD EPYC).", "RPBE single point of a molecule in our DFT code, with a search for lower electronic states (4 atoms): 6 s on 8 vCPUs (AMD EPYC).", "HSE06-D3(BJ) single point of a molecule in our DFT code, with a search for lower electronic states (4 atoms): 11 s on 8 vCPUs (AMD EPYC).", "ωB97M-V single point of a molecule in our DFT code, with a search for lower electronic states (4 atoms): 32 s on 8 vCPUs (AMD EPYC).", "rev-vdW-DF2 single point in our DFT code, with a search for lower electronic states (96 atoms): 85 s on 16 vCPUs (AMD EPYC).", "RPBE single point in our DFT code, with a search for lower electronic states (96 atoms): 80 s on 16 vCPUs (AMD EPYC).", "HSE06-D3(BJ) single point in our DFT code, with a search for lower electronic states (96 atoms): 16 s on one H200.", "ωB97M-V single point in our DFT code, with a search for lower electronic states (96 atoms): 4,701 s on 16 vCPUs (Intel Xeon).", "rev-vdW-DF2 single points on 3 structures in our DFT code, with a search for lower electronic states (100 atoms): 225 s on 16 vCPUs (AMD EPYC).", "RPBE single points on 3 structures in our DFT code, with a search for lower electronic states (100 atoms): 297 s on 16 vCPUs (Intel Xeon).", "HSE06-D3(BJ) single points on 3 structures in our DFT code, with a search for lower electronic states (100 atoms): 1,764 s on 16 vCPUs (Intel Xeon).", "ωB97M-V single points on 3 structures in our DFT code, with a search for lower electronic states (100 atoms): 6,584 s on 16 vCPUs (Intel Xeon).", "r²SCAN+rVV10 force constants by finite differences in our DFT code, 4 runs (96 to 100 atoms): 497 to 790 s each on 16 vCPUs (AMD EPYC).", "r²SCAN+rVV10 force constants by finite differences in our DFT code (4 atoms): 40 s on 8 vCPUs (AMD EPYC)."]}